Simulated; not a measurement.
{"formula": "ScPtSb", "space_group": "F-43m", "property": "point defect", "of": {"defect": "Sn on Sb's site"}, "method": {"name": "r²SCAN supercell at one k-point, searched from several starting structures in PBEsol, corrected for its size, and set against HSE06's band edges", "program": "VASP 6.6.1, with our DFT code for the band edges and the permittivity, and pydefect 0.10.1 for the correction", "known_error": "Twenty-four acceptors' levels were 0.26 eV from measured ones on average, and mostly too deep; formation energies were 0.5 eV off for Schottky and Frenkel pairs, nearly all in halides, and a like calculation of neutral oxygen vacancies was 0.8 eV off."}, "notes": ["Charges from +1 to −1 were calculated, in a supercell of 48 atoms whose images lie 11.0 Å apart. There, at one mean-value k-point, away from Γ, VASP relaxed six defect structures with PBEsol, and then, with r²SCAN, the best at each charge that the defect held. A relaxation stops, often at its first step in the second functional, once it is predicted to gain under 4 meV more in the first or 8 meV in the second, and that gain is counted. One that runs out of steps may have up to 50 meV left. The size correction (after Kumagai and Oba) uses a static permittivity of 18.7.", "This method can miss carriers that trap themselves on low-spin Co in its oxides, so it may miss one on Pt here, and a shallow level may in truth be deep.", "Only the nearest neighbours are listed, so longer bonds may be left out.", "The remaining notes are on the crystal's structure and ground state.", "With spin–orbit coupling a gap in r²SCAN is usually too narrow, so it needn't be nearer the real one than the gap without."], "caution": "Some of these results are doubtful; see the notes after them.", "values": {"host_band_gap_eV": 0.94, "stable_charges": [0, -1], "transition_levels": [{"charges": "0/-1", "above_valence_band_eV": 0.02, "below_conduction_band_eV": 0.92, "kind": "shallow acceptor"}], "formation_energy_with_fermi_level_at_valence_band_top_eV": {"0": -0.32, "-1": -0.3}, "formation_energy_with_fermi_level_in_mid_gap_eV": -0.77, "growth_for_these_energies": {"favours_the_defect": "most", "chemical_potentials_from_elements_at_0_K_eV": {"Sn": 0.0, "Sb": -0.6}, "in_equilibrium_with": ["solid ScPtSn from OQMD"]}}, "structure": {"cell": {"a": 6.352}, "sites": [["Sc", "4a", 0, 0, 0], ["Pt", "4c", 0.25, 0.25, 0.25], ["Sb", "4b", 0.5, 0.5, 0.5]], "relaxed_in": "r²SCAN", "starting_structure": "a calculated one from the Materials Project"}, "ground_state": {"method": "r²SCAN", "program": "our DFT code", "energy_above_hull_meV_per_atom": 0, "magnetic_order": "none"}, "notes_on_the_results": {"notes": ["Its formation energy is below zero at every Fermi level, so either the crystal takes up this defect in bulk, or a competing phase that would limit it isn't listed.", "Aligned by the mean electrostatic potential, HSE06's valence-band top lies 0.06 eV below r²SCAN's, and its conduction-band bottom 0.12 eV above r²SCAN's, whose gap is 0.76 eV with the supercell's settings. These values leave out spin–orbit coupling, which narrows the ground state's gap by 0.16 eV. Unless it is said below, a deep level stays put while those edges move, so its depth changes by that edge's shift.", "The level (0/−1) is shallow: no deeper state of its hole was found by a search that began in PBEsol, and a hydrogen-like model with a calculated band mass of 0.54 free-electron masses binds it by roughly 0.021 eV.", "At a charge of −1, it has 4 Pt at 2.76 Å and 6 Sc at 3.15 Å, where Sb had 4 Pt at 2.75 Å and 6 Sc at 3.18 Å.", "The remaining notes are on the crystal's structure and ground state.", "Without spin–orbit coupling, a narrow gap in r²SCAN of a compound of Sb, Te, Hg or Tl can be too wide as well as too narrow."]}, "run_times": {"this_property": ["Our DFT code, r²SCAN single point (3 atoms, 5×5×5 k-mesh): 4 s on 4 vCPUs (Intel Xeon).", "Our DFT code, HSE06 single point (3 atoms, 6×6×6 k-mesh): 6 s on 16 vCPUs (AMD EPYC).", "Our DFT code, r²SCAN single point with band energies (3 atoms, 7×7×7 k-mesh, bands at 4 k-points): 6 s on 4 vCPUs (AMD EPYC).", "Our DFT code, r²SCAN DFPT Γ-point phonons, permittivity and Born charges with their ground state (3 atoms, 7×7×7 k-mesh, further k-points of its own for the field's response): 21 s on 4 vCPUs (Intel Xeon).", "pydefect, finite-size charge corrections, 5 runs: 1 to 2 s each on 4 vCPUs (AMD EPYC), summing to 9 s.", "Its runs, timed or not, include those on the perfect crystal, and any on an element, but not those behind its hull of competing phases."]}}